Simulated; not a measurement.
{"film": "amorphous In–Sn oxide (In:Sn = 1:1)", "defect": "one added H", "series": "Added H atoms in amorphous In–Sn oxide (In:Sn = 1:1), from site to site", "method": "Plane-wave PAW DFT in our DFT code, at the one k-point (¼, ¼, ¼) and at the film's own fixed lattice. r²SCAN found the structures, with the middle of a smooth cutoff at 330 eV in the searches and then at 540 eV. HSE06, DD-PBE0 and HISS are single points at those structures, at 510 eV. DD-PBE0 has 1/ε∞ = 0.252 of exact exchange, by the film's calculated ε∞, and HISS is a double range-separated hybrid. An even number of electrons was relaxed without spin, and then tested for a lower magnetic state in r²SCAN, but in the hybrids only at saddles with a narrow gap. \"HSE06, relaxed\" is no single point, but has each structure converged again in HSE06. At each charge DFT relaxed starting structures about the site, and for a full shell that stayed there a learned potential proposed more. The lowest form at the site was taken, which needn't be the lowest in the cell. Where hops were searched, it then settled, step by step, into any lower minimum that it reaches with its electrons kept, either over less than 0.2 eV or, if that minimum is no hop away, by a way no higher than its lowest hop. Values are for the settled form unless they say otherwise. H was searched throughout one sphere, of radius 3.5 Å about an O, so its forms lie at different places. At +1 it's a hydroxyl. At −1 it was searched as H⁻ on metal, and separately as a hydroxyl beside two electrons that metals trap within 4.2 Å of the H, and a level takes the lower of those in each method unless it says otherwise. That second search mostly began by drawing two metals together as the O between them made way, or by making room for a lone pair on any Sn, Sb or Ge. It had no learned potential, hops or settling, so how fast its form arises is unknown, and charge 0 wasn't started from it. A formation energy has the Fermi level at the conduction edge, counts O from ½O₂ and H from ½H₂ at rest, and has Kumagai and Oba's correction for a charge's images. A level (q/q′) is the Fermi level at which those charges tie. Levels are counted from the same method's conduction edge in the perfect cell, with its atoms at rest, so a negative one is in the gap and a positive one in the band. That edge is at Γ, from a 2×2×2 mesh. Electrons that spread over more than a quarter of the atoms are the band's, and give no value. Atoms' shares and charges, lengths and harmonic wavenumbers are r²SCAN's. A free energy adds the ideal gas and three modes for each atom that comes or goes, and no other change in the film's vibrations or edges. To see whether the glass itself had relaxed, each full shell's form was undone, with any missing O put back in the best of up to 25 holes. A form one hop away wasn't, and may include such a gain. It's the end of one of the lowest few hops, and others may end lower. A metal counts as bonded to O and to H within 2.65 and 2.45 Å for In and 2.6 and 2.35 Å for Sn. A bond to O is broken or made if it passes that by 0.15 Å on both sides. Coordinates are in Å from the O, the vacant site, the H or the middle of two H.", "film's_making": "The film is modelled by 6 cubic and periodic cells of 154 atoms, with no surface and no hydrogen of their own. They're fully oxidised (In at +3, Sn at +4), so no cation dopes them, and they have no carriers. A learned potential cooled each from a melt, at 30 K/ps from 1,900 to 700 K, at no pressure. Its cations began mixed at random, and cells so small can't show whether they would separate. 1 more of this film's cells was dropped for beginning to crystallise. r²SCAN relaxed the cells to zero pressure, though a cube keeps a shear stress, mostly of 1 to 2 GPa, and aged them: it put a vacancy (neutral, and +2) or a proton at each O, or a hydride beside each metal atom, relaxed, undid that and relaxed again, and kept forms that were over 0.04 eV lower with no O–O or metal–metal bond. A wider search can still find lower ones. A sputtered or ALD film isn't made so, and its structure may differ.", "known_errors": "A random sample of defects was repeated, across some tens of amorphous oxides of In or Sn with various other cations. At the same structures, 34 r²SCAN levels differed in VASP by 0.03 eV, and 70 formation energies by 0.05 (root mean squares; 2 and 4% of the gap). From each method's conduction edge, 136 levels lay on average 0.53 eV higher in r²SCAN than in the RPA with G₀W₀'s edge, and 0.38 higher in HSE06 (20 and 14% of G₀W₀'s gap). DD-PBE0's and HISS's differed from the RPA's by 2 and 4% of it (root mean squares), though their gaps are 19 and 23% wider. None of those was a one-electron level, or that of a hydroxyl's own search. At 16 sites in ten oxides with other cations than In, Ga and Zn, about 50% more starts were added to r²SCAN's search for a hydroxyl at −1. Fourteen kept their energy within 0.05 eV. One came out 0.09 eV higher, and one 0.74 lower, which lowers its level by about a third of r²SCAN's gap. The following tests are of the same methods in amorphous In–Ga–Zn oxides. At 34 sites r²SCAN's search was repeated with twice the effort and another seed. Of their 60 forms, 49 kept their energy within 0.05 eV. Seven came out lower, by up to 0.4 eV (about 30% of r²SCAN's gap), and four higher, by up to 0.75. Forms in five compositions were relaxed again in cells eight times as large, in r²SCAN at the lower cutoff and with no new search. Some bare vacancies then gave their electrons to the band, and fell by 0.4 to 1.5 eV (30% of r²SCAN's gap or more), so the small cell can hold forms that a film wouldn't. They were all three neutral ones whose filled level lay within 0.3 eV of the conduction edge, three of 13 from there to 0.7, and seven of nine at +1 within 0.6, but none of 13 deeper forms. With electrons kept at the defect, 39 levels moved by 0.05 eV (root mean square; 4% of that gap), and 81 formation energies by 0.06, but 20 others, in which more than five atoms move over 0.5 Å, by 0.18 (15%). Those tests were made before the hydroxyl was searched at −1. With about twice the starts its energy stayed within 0.05 eV at 17 of 24 sites, fell at six, by up to 0.3 eV (about 25% of r²SCAN's gap), and rose at one, by 0.4. A site then also starts from the whole cell's other minima, which lowered about one in eight, by a median of 0.3 eV and up to 1.2. Others may be missed by as much. In cells eight times as large, 20 forms with two electrons trapped beside one H were relaxed again too. Five of the nine whose filled level lay over r²SCAN's conduction edge or within 0.3 eV of it gave them to the band, but none of 11 deeper ones. With their electrons kept, their levels moved by 0.05 eV (root mean square; 3% of r²SCAN's gap). With the hydroxyl, 13 r²SCAN levels differed in VASP by 0.02 eV (2% of the gap), and 11 lay on average 0.57 eV over the RPA's, HSE06's 0.36 over, DD-PBE0's 0.04 under and HISS's 0.06 over (19, 12, 1 and 2% of G₀W₀'s gap). The correction for images puts its whole charge at the H, which by a model of two point charges lowers its level by about 0.02 eV.", "lab_check": "Nothing that this method gives for defects in this film has been checked against measurements. Against six measured amorphous oxides with Sn or Mg, HSE06's gaps were on average 31% too narrow, and HISS's and DD-PBE0's 12 and 15% off (root mean squares). What follows is of the same method in oxides of In, Ga and Zn alone. We found no measured thermodynamic level or formation energy of this defect in an amorphous film, so those and their trends with composition are unchecked. r²SCAN and HSE06 make H a shallow donor in crystalline ZnO, In₂O₃ and β-Ga₂O₃, as H or muonium is observed to be, while DD-PBE0 and HISS put its (+1/−1) level 0.3 eV under β-Ga₂O₃'s conduction edge. In dense amorphous InGaZnO₄ each method makes the lowest H⁺ stabler than the lowest H⁻ up to the conduction edge, in all eight cells, and in HSE06 no neutral atom was stable at any of 58 sites, as measured carriers and muons imply. A hydroxyl beside two trapped electrons, which was searched after that check, is stabler than the cell's lowest H⁺ at the edge in one of them in DD-PBE0 and HISS, and in none in r²SCAN or HSE06. With no bar set, H⁻'s filled level there (at the 50 or so sites where it stood out from the valence band) was on average 27% shallower in HSE06 than a measured state that grows with H but may be OH's, and 3 to 6% deeper in HISS and DD-PBE0. Five of hydrogen's harmonic wavenumbers in crystalline ZnO and In₂O₃ were 5.3% from measured ones in r²SCAN (root mean square, with the stretches' anharmonicity taken out), which just misses our bar of 5%. HSE06's gap of amorphous InGaZnO₄ is 21% under measured ones, and DD-PBE0's and HISS's are 8 to 9% over.", "cell": {"atoms": "In28 Sn28 O98", "side_Å": 12.59, "film's_density_g/cm³": 6.7}, "site": "cell 5, site 134, an O that was chosen at random, apart from its cell's others", "cell's_gap_eV": {"r²SCAN": 0.96, "HSE06": 1.95, "DD-PBE0": 2.66, "HISS": 2.93, "HSE06, relaxed": 2.06}, "calculated_static_permittivity_in_the_correction": 15.3, "charges": [{"charge": "+1", "starting_structures": "64, of which 10 went to another place or bonding", "hydrogen_is": "a hydroxyl", "hydrogen": [{"nearest_O_Å": 0.993, "next_O_Å": 1.74, "between_those_O_Å": 2.7, "nearest_O's_metals": "Sn at 2.16 Å (7 O), In at 2.24 Å (5 O), In at 2.39 Å (6 O)", "Bader_charge_e": 0.62}], "from_the_chosen_site_Å": 2.65, "film's_change": {"furthest_move": "O by 0.34 Å"}, "atoms_within_3.5_Å_xyz": "H 0.00 0.00 0.00; O -0.65 0.53 0.54; O 0.69 -0.98 -1.26; O 1.01 -1.28 1.67; Sn -1.20 2.13 -0.80; O -2.09 -0.08 -1.55; O 2.53 0.83 0.25; O 0.35 1.69 -2.05; In -0.22 0.03 2.68; In -2.50 -0.97 0.41; Sn 1.00 -2.57 -0.04; O -1.06 -2.57 -0.46; In 2.20 0.53 -1.81; Sn -1.02 -1.50 -2.48; O 0.44 3.24 0.65; O -2.14 -0.78 2.48; Sn 2.97 -0.52 1.68", "H's_wavenumbers_cm⁻¹": [3187, 1182, 938], "formation_energy_eV": {"r²SCAN": -1.52, "HSE06": -1.42, "DD-PBE0": -1.12, "HISS": -1.09, "HSE06, relaxed": -1.38}, "of_which_the_images'_correction_in_r²SCAN_eV": 0.1, "to_add_for_a_free_energy_eV": {"for its H, against 0.05 bar of H₂": {"100 °C": 0.45}}}, {"charge": "0", "searched_without": "any start from the hydroxyl beside trapped electrons, which with one electron may be a form too, and the lowest", "starting_structures": "2, of which 2 gave electrons to the conduction band", "no_form": "r²SCAN found none here, and the hybrids weren't tried."}, {"charge": "−1", "searched_as": "H⁻ on metal", "starting_structures": "42, of which 3 went to another place or bonding and 25 gave electrons to the conduction band", "hydrogen_is": "H on metal", "hydrogen": [{"nearest_O_Å": 2.382, "its_metals": "In at 1.83 Å (5 O), Sn at 1.87 Å (5 O)", "Bader_charge_e": -0.45}], "from_the_chosen_site_Å": 3.36, "film's_change": {"furthest_move": "O by 0.92 Å", "move_over_0.5_Å": "1 O and 1 Sn", "bonds_broken": "1 In–O and 1 Sn–O"}, "atoms_within_3.5_Å_xyz": "H 0.00 0.00 0.00; In -1.36 1.13 -0.48; Sn 1.70 -0.32 -0.72; O 0.41 -1.20 -2.02; O -1.10 1.32 1.69; O 2.06 0.94 0.90; O 1.74 -1.87 0.65; O 0.09 2.78 -0.27; O -2.66 -0.53 -0.92; In 0.74 2.25 1.69; O 1.72 0.99 -2.23; Sn -1.46 -1.94 -1.81; O -1.17 -2.83 -0.05; O -1.06 1.61 -2.55", "H's_wavenumbers_cm⁻¹": [1719, 978, 833], "highest_filled_Kohn–Sham_level_with_over_8%_on_H,_where_near_or_over_the_valence_edge_eV": {"r²SCAN": -0.82, "HSE06": -1.63, "DD-PBE0": -2.33, "HISS": -2.49, "HSE06, relaxed": -1.72}, "formation_energy_eV": {"r²SCAN": 2.54, "HSE06": 2.28, "DD-PBE0": 1.96, "HISS": 1.73, "HSE06, relaxed": 2.22}, "of_which_the_images'_correction_in_r²SCAN_eV": 0.09, "a_lower_form_one_hop_away": {"hop": "H moves among the metals", "barrier_in_r²SCAN_eV": 1.36, "formation_energy_eV": {"r²SCAN": 1.99, "HSE06": 1.73, "DD-PBE0": 1.41, "HISS": 1.19}}, "to_add_for_a_free_energy_eV": {"for its H, against 0.05 bar of H₂": {"100 °C": 0.34}}}, {"charge": "−1", "searched_as": "a hydroxyl beside two trapped electrons", "starting_structures": "137, of which 104 gave electrons to the conduction band, 1 trapped their charge elsewhere in the film and 18 went to another place or bonding. The structure given was relaxed from a minimum of another search in this cell", "hydrogen_is": "a hydroxyl", "hydrogen": [{"nearest_O_Å": 0.997, "next_O_Å": 1.64, "between_those_O_Å": 2.63, "nearest_O's_metals": "Sn at 2.11 Å (6 O), In at 2.20 Å (5 O), In at 2.62 Å (5 O)", "Bader_charge_e": 0.62}], "trapped_electrons": {"of_the_highest_filled_level": "In with 5 O has 22% (and gains 0.68 e), Sn with 5 O has 10% (and gains 0.33 e)", "closest_of_those_metals": "In–Sn at 2.87 Å, against 3.30 in the perfect film"}, "from_the_chosen_site_Å": 2.55, "film's_change": {"furthest_move": "O by 1.25 Å", "move_over_0.5_Å": "4 O and 1 In", "bonds_broken": "2 In–O and 2 Sn–O", "bonds_made": "1 In–O"}, "atoms_within_3.5_Å_xyz": "H 0.00 0.00 0.00; O -0.57 0.58 0.58; O 0.69 -0.91 -1.18; O 1.14 -1.23 1.75; Sn -1.14 2.21 -0.63; O -2.23 -0.22 -1.37; O 0.31 1.73 -2.01; In -0.26 -0.05 2.67; Sn 1.03 -2.50 0.02; O 2.57 0.89 0.35; O -0.99 -2.60 -0.42; In 2.18 0.58 -1.74; In -2.72 -0.92 0.65; Sn -1.03 -1.48 -2.38; O 0.48 3.28 0.68; O -2.20 2.51 1.06", "H's_wavenumbers_cm⁻¹": [3069, 1254, 901], "trapped_electrons'_Kohn–Sham_level_eV": {"r²SCAN": 0.12, "HSE06": -0.33, "DD-PBE0": -0.98, "HISS": -0.79, "HSE06, relaxed": -0.52}, "formation_energy_eV": {"r²SCAN": 0.82, "HSE06": 0.6, "DD-PBE0": 0.29, "HISS": 0.28, "HSE06, relaxed": 0.53}, "of_which_the_images'_correction_in_r²SCAN_eV": 0.05, "to_add_for_a_free_energy_eV": {"for its H, against 0.05 bar of H₂": {"100 °C": 0.44}}, "relaxed_at_+1,_in_r²SCAN_at_the_lower_cutoff": {"over_the_form_given_at_+1_eV": 0.0, "film's_furthest_atom_from_its_first_place_Å": 0.34}}], "level_(+1/−1)_from_the_conduction_edge_eV": {"r²SCAN": 1.17, "HSE06": 1.01, "DD-PBE0": 0.71, "HISS": 0.68, "HSE06, relaxed": 0.95}, "that_level_with_each_form_at_−1_eV": {"searched as H⁻ on metal": {"r²SCAN": 2.03, "HSE06": 1.85, "DD-PBE0": 1.54, "HISS": 1.41, "HSE06, relaxed": 1.8}, "searched as a hydroxyl beside two trapped electrons": {"r²SCAN": 1.17, "HSE06": 1.01, "DD-PBE0": 0.71, "HISS": 0.68, "HSE06, relaxed": 0.95}}, "that_level_with_the_lower_forms_one_hop_away_eV": {"r²SCAN": 1.17, "HSE06": 1.01, "DD-PBE0": 0.71, "HISS": 0.68, "HSE06, relaxed": 0.95}, "stable_charge_at_the_conduction_edge,_before_any_hop": {"r²SCAN": "+1", "HSE06": "+1", "DD-PBE0": "+1", "HISS": "+1", "HSE06, relaxed": "+1"}, "those_methods_agree_on_it": true, "notes": ["In the second form at −1, in r²SCAN, the highest filled level lies over the conduction edge or within 0.3 eV of it, so in a larger cell the band may take its electrons."], "note_on_the_runs": "A run of rough relaxations has up to four, with the time of all and the steps of the longest.", "run_times": ["rough r²SCAN relaxations of a search, in our DFT code, 71 runs (154 to 155 atoms): 67 to 2,825 s each on 4 vCPUs (AMD EPYC, AMD EPYC 9755, Intel Xeon).", "relaxations with a learned potential, and not DFT, 2 runs (155 atoms): 6 to 7 s each on one shared H100.", "r²SCAN relaxation and single point, in our DFT code, 4 runs (154 to 155 atoms): 139 to 518 s each on 8 vCPUs (AMD EPYC, Intel Xeon).", "single points in HSE06, DD-PBE0, HISS, with the search for lower states, in our DFT code, 3 runs (154 to 155 atoms): 567 to 937 s each on 16 vCPUs (AMD EPYC, Intel Xeon).", "HSE06 relaxation and single point, in our DFT code, 3 runs (154 to 155 atoms): 370 to 528 s each on 16 vCPUs (AMD EPYC).", "r²SCAN force constants by finite differences, in our DFT code, 3 runs (155 atoms): 237 to 328 s each on 8 vCPUs (AMD EPYC, Intel Xeon).", "the molecule H₂ in each method, in our DFT code (2 atoms): 55 s on one H200.", "single points in HSE06, DD-PBE0, HISS, with the search for lower states, in our DFT code (155 atoms): 38 s on one H100.", "HSE06 relaxation and single point, in our DFT code (155 atoms): 24 s on one H100.", "single points in r²SCAN, HSE06, DD-PBE0, HISS, with the search for lower states, in our DFT code (154 atoms): 2,150 s on 32 vCPUs (AMD EPYC).", "single points in HSE06, with the search for lower states, in our DFT code (154 atoms): 33 s on one H100."]}